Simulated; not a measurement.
{"formula": "Bi3FeMo2O12", "space_group": "C2/c", "property": "magnetic ground state among collinear orders", "method": {"name": "r²SCAN+U (U = 2.5 eV on Fe and 2.7 eV on Mo)", "program": "dft", "known_error": "On oxides and halides with a U in our tests, it told rightly whether a magnet has a net moment or is an antiferromagnet in 158 of 184, missed measured ordered moments by 0.3 μB on average, and gave an order to 10 of 11 that really have none. Its competing phases and elements may have used one too. Put on one zero, their energies agreed within 0.13 meV per atom in nine of ten, but about one magnetic run in fifty ended in another state."}, "notes": ["The moments are spins alone, and a site's is that within a sphere whose radius is about 0.4 of its atom's shortest bond.", "A label such as O1 counts that element's sites, in the structure's order.", "The values with spin–orbit coupling rest on a further run, with no atom moved and the spins started along c. All the others leave it out.", "In our tests on oxides, the gap in r²SCAN with a U missed measured ones by 0.5 eV on average, and was about as often too wide as too narrow.", "With spin–orbit coupling a gap in r²SCAN+U is usually too narrow, so it needn't be nearer the real one than the gap without."], "caution": "Some of these results are doubtful; see the notes after them.", "structure": {"cell": {"a": 16.95, "b": 11.656, "c": 5.283, "beta": 107.41}, "sites": [["Bi", "4e", 0, 0.1537, 0.25], ["Bi", "8f", 0.1515, 0.3873, 0.4071], ["Fe", "4e", 0, 0.6198, 0.25], ["Mo", "8f", 0.1684, 0.1275, 0.924], ["O", "8f", 0.0497, 0.2953, 0.5277], ["O", "8f", 0.0876, 0.4583, 0.0056], ["O", "8f", 0.092, 0.0464, 0.6963], ["O", "8f", 0.1153, 0.2089, 0.1178], ["O", "8f", 0.2171, 0.2123, 0.74], ["O", "8f", 0.2464, 0.0415, 0.1423]], "relaxed_in": "r²SCAN+U (U = 2.5 eV on Fe and 2.7 eV on Mo)", "starting_structure": "a calculated one from the Materials Project"}, "values": {"magnetic_order": "antiferromagnetic", "kind_of_order_is_decided_in_this_method": true, "net_moment_μB_per_formula_unit": 0.0, "site_moments_μB": {"Fe": [3.85, -3.85], "O1": [0.12, -0.12], "O2": [0.12, -0.12]}, "with_spin_orbit": {"sizes_of_spin_moments_μB": {"Fe": 3.84}}, "without_it_on_the_same_k_points": {"sizes_of_spin_moments_μB": {"Fe": 3.85}}, "list_of_orders": [{"order": "the ground state's order (spins opposed in half of the Fe–Fe pairs at 3.84 Å and none at 8.64 Å)", "energy_meV_per_magnetic_atom": -4.2}, {"order": "spins opposed in half of the Fe–Fe pairs at 3.84 Å and half at 8.64 Å", "energy_meV_per_magnetic_atom": -4.1}, {"order": "spins opposed in half of the Fe–Fe pairs at 3.84 Å and all at 8.64 Å", "energy_meV_per_magnetic_atom": -4.1}, {"order": "spins opposed in all of the Fe–Fe pairs at 3.84 Å and half at 8.64 Å", "energy_meV_per_magnetic_atom": -1.9}, {"order": "parallel spins", "energy_meV_per_magnetic_atom": 0}]}, "ground_state": {"method": "r²SCAN+U", "program": "dft", "energy_above_hull_meV_per_atom": 0}, "notes_on_the_results": {"notes": ["By their coarse meshes of k-points, the list's energies can be several meV off.", "Spins are opposed in half of the Fe–Fe pairs at 3.84 Å and in all at 5.28 Å. The spins form (1 1 −1) layers 1.2 to 3.6 Å apart, two up and two down.", "This is the lowest state found from ten collinear starts. The list's distances and energies, per Fe, are from rougher runs with fewer k-points, on the structure relaxed from parallel spins. With the full k-points, and relaxed only where that promised a gain, this state lies 4.2 meV per Fe below parallel spins. Relaxing this order promised next to no gain, so its structure is the one to which the parallel start relaxed. The list leaves out further states, from −1.9 up.", "The ground state's band edges weren't searched for again with spin–orbit coupling, so its gap with that may be too wide."]}}